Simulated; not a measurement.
{"formula": "C7H14Cl2N4O2Zn", "space_group": "P-1", "property": "band gap", "method": {"name": "HSE06, without phonons or spin–orbit coupling, but for the values that name the coupling", "program": "dft", "known_error": "In our tests on crystals of molecules or rare-gas atoms, HSE06's gap was 2 to 4.6 eV narrower than our G₀W₀'s and 3.8 narrower than one measured band gap, though 0.3 above one edge of absorption."}, "notes": ["Coordinates of k are in the reciprocal axes of the conventional cell."], "structure": {"cell": {"a": 7.525, "b": 7.642, "c": 10.451, "alpha": 90.04, "beta": 90.79, "gamma": 90.58}, "sites": [["Zn", "2i", 0.2272, 0.1885, 0.3946], ["C", "2i", 0.1873, 0.3035, 0.8577], ["C", "2i", 0.2291, 0.1811, 0.9684], ["C", "2i", 0.3241, 0.2714, 0.6454], ["C", "2i", 0.3404, 0.7909, 0.7271], ["C", "2i", 0.3655, 0.7268, 0.5941], ["C", "2i", 0.4656, 0.7724, 0.0562], ["C", "2i", 0.4948, 0.6446, 0.1651], ["O", "2i", 0.3909, 0.2299, 0.0311], ["O", "2i", 0.478, 0.3068, 0.5846], ["N", "2i", 0.1888, 0.2101, 0.5807], ["N", "2i", 0.23, 0.6487, 0.5347], ["N", "2i", 0.3368, 0.3111, 0.7703], ["N", "2i", 0.4788, 0.2436, 0.456], ["H", "2i", 0.0661, 0.2617, 0.8083], ["H", "2i", 0.078, 0.1805, 0.6311], ["H", "2i", 0.1167, 0.6257, 0.584], ["H", "2i", 0.1259, 0.1877, 0.0405], ["H", "2i", 0.166, 0.4356, 0.895], ["H", "2i", 0.2352, 0.608, 0.4427], ["H", "2i", 0.2378, 0.0457, 0.9335], ["H", "2i", 0.2549, 0.9056, 0.7236], ["H", "2i", 0.2714, 0.6908, 0.7825], ["H", "2i", 0.3457, 0.7351, 0.0022], ["H", "2i", 0.3855, 0.6517, 0.2313], ["H", "2i", 0.4483, 0.9049, 0.0944], ["H", "2i", 0.4666, 0.8246, 0.7736], ["H", "2i", 0.5009, 0.5107, 0.1283], ["Cl", "2i", 0.1129, 0.4151, 0.2813], ["Cl", "2i", 0.1791, 0.9466, 0.2834]], "relaxed_in": "r²SCAN+rVV10", "starting_structure": "a measured one from the Crystallography Open Database"}, "values": {"band_gap_eV": 5.76, "gap_type": "indirect, but nearly direct", "valence_top_at": "Γ", "conduction_bottom_at": "zone-boundary point k = (−0.5, 0.5, 0.5)", "least_direct_gap_eV": 5.79, "least_direct_gap_at": "zone-boundary point k = (−0.5, 0.5, 0.5)", "band_gap_with_spin_orbit_eV": 5.76}, "ground_state": {"method": "r²SCAN+rVV10", "program": "dft", "energy_above_hull_meV_per_atom": 228, "band_gap_eV": 4.69, "magnetic_order": "none"}, "notes_on_the_results": {"notes": ["Spin–orbit coupling doesn't change the gap in r²SCAN on this structure, and so is taken not to change HSE06's.", "The remaining notes are on the crystal's structure and ground state.", "Its volume ends 5% smaller than in the measured structure from which it began. The calculation leaves out thermal and zero-point expansion."]}, "run_times": {"this_property": ["HSE06 single point with band energies (60 atoms, 8 k-points, bands at 4 k-points): 26 s on 16 vCPUs (AMD EPYC).", "r²SCAN single point, 2 runs (60 atoms): 7 s (18 k-points) and 18 s (64 k-points) on 16 vCPUs (AMD EPYC).", "r²SCAN single point with band energies, 2 runs (60 atoms, 18 k-points): 12 s (bands at 44 k-points) and 20 s (bands at 72 k-points) on 16 vCPUs (AMD EPYC).", "r²SCAN+SOC single point with band energies (60 atoms, 18 k-points, with a search for the band edges over many further k-points): 32 s on 16 vCPUs (AMD EPYC).", "Together these used 31 vCPU-minutes.", "Of these, the runs added for a study of the band edges with spin–orbit coupling (methods run: r²SCAN, r²SCAN+SOC) used 24 vCPU-minutes.", "A calculation may also rest on runs that weren't added for it."]}}